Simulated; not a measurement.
{"formula": "CsCaI3", "space_group": "Pnma", "property": "effective masses", "method": {"name": "r²SCAN+rVV10 without spin–orbit coupling or phonons, as the bare bands' conductivity masses, averaged over each edge's carriers at 300 K", "program": "The DFT code and BoltzTraP2 26.3.1", "known_error": "In our tests against HSE06 with spin–orbit coupling, r²SCAN's mean masses were 8% off for the electrons of 12 semiconductors and 13% off for the holes of nine, which were mostly too light."}, "notes": ["A carrier's mass is the harmonic mean over directions.", "The distance to the next band is the least at one k-point, among the states within 0.1 eV of the edge.", "Spin–orbit coupling on its heavy atoms can change the masses markedly.", "Spin–orbit coupling splits a degenerate valence top, and can make the holes' density-of-states mass lighter.", "Coordinates of k are in the reciprocal axes of the conventional cell.", "The remaining notes are on the crystal's structure and ground state.", "The gap of a halide in r²SCAN+rVV10 is typically 25 to 35% too narrow, by our tests.", "With spin–orbit coupling a gap in r²SCAN+rVV10 is usually too narrow, so it needn't be nearer the real one than the gap without."], "caution": "Some of these results are doubtful; see the notes after them.", "structure": {"cell": {"a": 8.679, "b": 12.232, "c": 8.396}, "sites": [["Cs", "4c", 0.0621, 0.25, 0.4795], ["Ca", "4a", 0, 0, 0], ["I", "4c", 0.5009, 0.25, 0.5619], ["I", "8d", 0.2012, 0.5307, 0.6986]], "relaxed_in": "r²SCAN+rVV10", "starting_structure": "a calculated one from the Materials Cloud three-dimensional crystals database, as copied in the data set Massive Atomic Diversity"}, "values": {"electron_mass_mₑ": 0.83, "electron_masses_by_direction_mₑ": {"along b": 0.58, "along a": 1.1, "along c": 1.1}, "electron_density_of_states_mass_mₑ": 1.6, "effective_density_of_conduction_states_at_300_K_per_cm3": 4.9e+19, "conduction_bottom_at": "Γ", "distance_to_the_next_conduction_band_eV": 0.0, "hole_mass_mₑ": 2.4, "hole_masses_by_direction_mₑ": {"along b": 1.7, "along c": 2.9, "along a": 3.3}, "hole_density_of_states_mass_mₑ": 6.0, "effective_density_of_valence_states_at_300_K_per_cm3": 3.7e+20, "valence_top_at": "zone-boundary point k = (0.5, 0, 0.5)", "distance_to_the_next_valence_band_eV": 0.0}, "ground_state": {"method": "r²SCAN+rVV10", "program": "dft", "energy_above_hull_meV_per_atom": 15, "magnetic_order": "none"}, "notes_on_the_results": {"notes": ["Two bands meet at the valence top, to within 5 meV.", "With spin–orbit coupling the valence top is at Γ, so the holes' masses may differ from these.", "The remaining notes are on the crystal's structure and ground state.", "The crystal lies 15 meV per atom above another structure of this formula, one from the Materials Project in space group Pnma too but with its atoms arranged differently.", "The ground state's band edges weren't searched for again with spin–orbit coupling, so its gap with that may be too wide."]}, "run_times": {"this_property": ["r²SCAN+rVV10 single point with band energies, 6 runs (20 atoms, 18 k-points): from 16 s (bands at 20 k-points) to 2.2 min (bands at 320 k-points) on 16 vCPUs (AMD EPYC), summing to 8.3 min.", "r²SCAN+rVV10 single point with band energies (20 atoms, 18 k-points, bands at 1 k-point): 21 s on 4 vCPUs (AMD EPYC).", "BoltzTraP2, band interpolation and Boltzmann transport (20 atoms, 18 bands, 516 irreducible k-points): 11 s on 4 vCPUs (AMD EPYC).", "Together these used 2.3 vCPU-hours."]}}